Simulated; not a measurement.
{"material": "amorphous Hf₀.₅Mg₀.₅O₁.₂₉N₀.₁₄ on GaN", "family": "amorphous insulators on GaN and silicon carbide", "design": {"channel": "GaN", "host": "Mg", "guest": "Hf", "share": 0.5, "nitrogen": 0.1}, "what": "one periodic stack of amorphous Hf₀.₅Mg₀.₅O₁.₂₉N₀.₁₄ and GaN(0001), with two interfaces", "formula": "Ga120Hf24Mg24H18N128O69", "method": "Quenched from the melt with the learned potential PET-MAD, and partly relaxed in r²SCAN with the channel's inner planes held. The barriers use this stack's line-up, HSE06 edges for the channel, and dielectric-dependent PBE0 edges for the vibrating glass. The channel is two mirrored halves, whose backs are capped with hydrogen and face each other across a gap.", "check_against_measurements": {"summary": "Barriers for holes were compared with 18 photoemission values from three groups, mostly of simple oxides on GaN. A change of insulator within one group's values was 0.63 eV off, against 1.03 eV for predicting no change, but among the metal oxides alone it was hardly better than predicting no change. Barriers for electrons failed the same check (1.6 eV off, no better than no change), and oxynitrides, the interface's own dipole and the other properties are unchecked.", "properties": {"barrier for holes": {"bar": "missed, with an error in a change of 0.63 eV, where 0.5 was allowed and predicting no change gives 1.03", "least_change_taken_as_resolved": "0.65 eV"}}, "failed": {"barrier for electrons": "an error in a change of 1.63 eV, against a bar of 0.50 and 1.60 for predicting no change"}}, "known_limit": "Against 12 measured cases on GaN and SiC, ten of this method's conduction edges were within about 0.8 eV, as often high as low. MgO's was about 3 eV too low, and that of an oxide of Al and Ti 1.5 eV too high. So a change in the barrier for electrons between insulators was no better than predicting none.", "caveats": ["By our own rule, a cell is partly crystallised if its cations' strongest Bragg peak is over half a perfect crystal's. Glassy ones have 0.15 to 0.4 of it, and some lie between.", "The hybrid's gaps of these glasses can miss those of real films by about 2 eV either way. Silica's is 9.9 eV against a measured 8.9 (Afanas'ev and Stesmans, 2000), and MgO's barriers on GaN are 2.3 eV for holes and 0.1 for electrons, against a measured 1.2 and 2.8 (Supardan and colleagues, 2019)."], "why_null": "On GaN, this method put the conduction edge about 3 eV too low for MgO, and 1.5 eV too high for an oxide of Al and Ti, so it gives no barrier for electrons for insulators like those.", "against_photoemission": "This very pair wasn't compared. In the check's HfO₂ on GaN, the barrier for holes is 0.31 eV above the median of 2 series of measurements (whose values span 1.3 eV). In the check's MgO on GaN, the insulator's conduction edge over the channel's valence edge is 2.91 eV below one group's measured value, and the barrier for holes is 1.12 eV above one group's measured value. Nitrogen moves the valence edge, and this design may miss by another amount.", "quench_ps": 13.8, "partly_crystallised": false, "strongest_bragg_peak_of_the_cations": 0.363, "barriers_ev": {"electrons": null, "holes": 0.49}, "r2scan_gap_at_one_k_point_ev": 1.844, "largest_force_left_ev_angstrom": 0.038, "structure_from_learned_potential": {"lattice_angstrom": [[9.567, 5.524, 0.0], [-9.567, 5.524, 0.0], [0.0, 0.0, 46.441]], "sites_fractional": [["Ga", 0.0034, 0.5033, 0.6053], ["Ga", 0.174, 0.8414, 0.6047], ["Ga", 0.0108, 0.0066, 0.6034], ["Ga", 0.1702, 0.3368, 0.6063], ["Ga", 0.3336, 0.6672, 0.604], ["Ga", 0.3377, 0.1711, 0.6034], ["Ga", 0.5067, 0.5073, 0.6035], ["Ga", 0.6745, 0.8371, 0.6018], ["Ga", 0.5031, 0.0064, 0.6027], ["Ga", 0.6733, 0.3413, 0.6028], ["Ga", 0.8389, 0.6708, 0.6048], ["Ga", 0.8358, 0.1708, 0.602], ["N", 0.169, 0.6701, 0.5912], ["N", 0.3377, 0.0053, 0.5894], ["N", 0.1748, 0.1759, 0.5899], ["N", 0.3361, 0.5031, 0.5909], ["N", 0.5028, 0.8359, 0.5913], ["N", 0.5046, 0.3386, 0.5902], ["N", 0.6736, 0.6711, 0.5896], ["N", 0.8394, 0.0043, 0.5896], ["N", 0.6689, 0.1716, 0.5895], ["N", 0.8408, 0.5058, 0.5901], ["N", 0.0056, 0.8361, 0.5908], ["N", 0.0056, 0.3388, 0.5909], ["Ga", 0.1665, 0.667, 0.5487], ["Ga", 0.3333, 0.0005, 0.5478], ["Ga", 0.1678, 0.1685, 0.5482], ["Ga", 0.3331, 0.4997, 0.5486], ["Ga", 0.5, 0.8333, 0.5482], ["Ga", 0.5003, 0.3337, 0.5482], ["Ga", 0.6678, 0.6667, 0.5478], ["Ga", 0.8346, 0.0006, 0.5478], ["Ga", 0.6669, 0.1674, 0.5476], ["Ga", 0.8348, 0.5011, 0.5482], ["Ga", 0.0006, 0.8334, 0.5485], ["Ga", 0.0017, 0.3348, 0.5485], ["N", 0.0, 0.5, 0.5345], ["N", 0.1667, 0.8333, 0.5345], ["N", 0.0, 0.0, 0.5345], ["N", 0.1667, 0.3333, 0.5345], ["N", 0.3333, 0.6667, 0.5345], ["N", 0.3333, 0.1667, 0.5345], ["N", 0.5, 0.5, 0.5345], ["N", 0.6667, 0.8333, 0.5345], ["N", 0.5, 0.0, 0.5345], ["N", 0.6667, 0.3333, 0.5345], ["N", 0.8333, 0.6667, 0.5345], ["N", 0.8333, 0.1667, 0.5345], ["Ga", 0.0, 0.5, 0.4923], ["Ga", 0.1667, 0.8333, 0.4923], ["Ga", 0.0, 0.0, 0.4923], ["Ga", 0.1667, 0.3333, 0.4923], ["Ga", 0.3333, 0.6667, 0.4923], ["Ga", 0.3333, 0.1667, 0.4923], ["Ga", 0.5, 0.5, 0.4923], ["Ga", 0.6667, 0.8333, 0.4923], ["Ga", 0.5, 0.0, 0.4923], ["Ga", 0.6667, 0.3333, 0.4923], ["Ga", 0.8333, 0.6667, 0.4923], ["Ga", 0.8333, 0.1667, 0.4923], ["N", 0.1667, 0.6667, 0.4785], ["N", 0.3333, 1.0, 0.4785], ["N", 0.1667, 0.1667, 0.4785], ["N", 0.3333, 0.5, 0.4785], ["N", 0.5, 0.8333, 0.4785], ["N", 0.5, 0.3333, 0.4785], ["N", 0.6667, 0.6667, 0.4785], ["N", 0.8333, 1.0, 0.4785], ["N", 0.6667, 0.1667, 0.4785], ["N", 0.8333, 0.5, 0.4785], ["N", 0.0, 0.8333, 0.4785], ["N", 1.0, 0.3333, 0.4785], ["Ga", 0.1667, 0.6667, 0.4364], ["Ga", 0.3333, 1.0, 0.4364], ["Ga", 0.1667, 0.1667, 0.4364], ["Ga", 0.3333, 0.5, 0.4364], ["Ga", 0.5, 0.8333, 0.4364], ["Ga", 0.5, 0.3333, 0.4364], ["Ga", 0.6667, 0.6667, 0.4364], ["Ga", 0.8333, 1.0, 0.4364], ["Ga", 0.6667, 0.1667, 0.4364], ["Ga", 0.8333, 0.5, 0.4364], ["Ga", 0.0, 0.8333, 0.4364], ["Ga", 1.0, 0.3333, 0.4364], ["N", 0.0, 0.5, 0.4226], ["N", 0.1667, 0.8333, 0.4226], ["N", 0.0, 0.0, 0.4226], ["N", 0.1667, 0.3333, 0.4226], ["N", 0.3333, 0.6667, 0.4226], ["N", 0.3333, 0.1667, 0.4226], ["N", 0.5, 0.5, 0.4226], ["N", 0.6667, 0.8333, 0.4226], ["N", 0.5, 0.0, 0.4226], ["N", 0.6667, 0.3333, 0.4226], ["N", 0.8333, 0.6667, 0.4226], ["N", 0.8333, 0.1667, 0.4226], ["Ga", 0.0, 0.5, 0.3805], ["Ga", 0.1667, 0.8333, 0.3805], ["Ga", 0.0, 0.0, 0.3805], ["Ga", 0.1667, 0.3333, 0.3805], ["Ga", 0.3333, 0.6667, 0.3805], ["Ga", 0.3333, 0.1667, 0.3805], ["Ga", 0.5, 0.5, 0.3805], ["Ga", 0.6667, 0.8333, 0.3805], ["Ga", 0.5, 0.0, 0.3805], ["Ga", 0.6667, 0.3333, 0.3805], ["Ga", 0.8333, 0.6667, 0.3805], ["Ga", 0.8333, 0.1667, 0.3805], ["N", 0.1667, 0.6667, 0.3667], ["N", 0.3333, 1.0, 0.3667], ["N", 0.1667, 0.1667, 0.3667], ["N", 0.3333, 0.5, 0.3667], ["N", 0.5, 0.8333, 0.3667], ["N", 0.5, 0.3333, 0.3667], ["N", 0.6667, 0.6667, 0.3667], ["N", 0.8333, 1.0, 0.3667], ["N", 0.6667, 0.1667, 0.3667], ["N", 0.8333, 0.5, 0.3667], ["N", 0.0, 0.8333, 0.3667], ["N", 1.0, 0.3333, 0.3667], ["H", 0.3333, 1.0, 0.3447], ["H", 0.1667, 0.1667, 0.3447], ["H", 0.3333, 0.5, 0.3447], ["H", 0.5, 0.8333, 0.3447], ["H", 0.6667, 0.6667, 0.3447], ["H", 0.6667, 0.1667, 0.3447], ["H", 0.8333, 0.5, 0.3447], ["H", 0.0, 0.8333, 0.3447], ["H", 1.0, 0.3333, 0.3447], ["Ga", 0.0001, 0.5002, 0.9993], ["Ga", 0.1684, 0.8333, 0.9996], ["Ga", 0.0003, 0.0009, 0.008], ["Ga", 0.1689, 0.3395, 0.002], ["Ga", 0.3361, 0.6721, 0.9989], ["Ga", 0.3369, 0.1657, 0.0029], ["Ga", 0.4916, 0.4928, 0.9964], ["Ga", 0.6627, 0.8309, 0.0003], ["Ga", 0.5019, 0.0033, 0.9996], ["Ga", 0.6705, 0.3344, 0.997], ["Ga", 0.8289, 0.6655, 0.0008], ["Ga", 0.8342, 0.1704, 0.9991], ["N", 0.1663, 0.6665, 0.0133], ["N", 0.3319, 0.9978, 0.015], ["N", 0.1679, 0.1697, 0.0144], ["N", 0.3352, 0.5044, 0.0138], ["N", 0.501, 0.8363, 0.0142], ["N", 0.5037, 0.3352, 0.0128], ["N", 0.659, 0.6613, 0.013], ["N", 0.8322, 0.0008, 0.0132], ["N", 0.6697, 0.1695, 0.0138], ["N", 0.8351, 0.5018, 0.0134], ["N", 1.0, 0.8329, 0.0137], ["N", 0.0002, 0.3343, 0.0141], ["Ga", 0.1669, 0.6661, 0.0555], ["Ga", 0.3336, 0.999, 0.0564], ["Ga", 0.1687, 0.1689, 0.0572], ["Ga", 0.3352, 0.502, 0.0557], ["Ga", 0.4995, 0.8337, 0.0558], ["Ga", 0.5025, 0.3354, 0.0553], ["Ga", 0.6646, 0.6651, 0.0553], ["Ga", 0.8308, 0.0003, 0.0566], ["Ga", 0.6666, 0.1675, 0.0554], ["Ga", 0.8333, 0.4991, 0.0554], ["Ga", 0.0004, 0.8311, 0.0567], ["Ga", 0.9995, 0.3337, 0.056], ["N", 0.0, 0.5, 0.0697], ["N", 0.1667, 0.8333, 0.0697], ["N", 0.0, 0.0, 0.0697], ["N", 0.1667, 0.3333, 0.0697], ["N", 0.3333, 0.6667, 0.0697], ["N", 0.3333, 0.1667, 0.0697], ["N", 0.5, 0.5, 0.0697], ["N", 0.6667, 0.8333, 0.0697], ["N", 0.5, 0.0, 0.0697], ["N", 0.6667, 0.3333, 0.0697], ["N", 0.8333, 0.6667, 0.0697], ["N", 0.8333, 0.1667, 0.0697], ["Ga", 0.0, 0.5, 0.1118], ["Ga", 0.1667, 0.8333, 0.1118], ["Ga", 0.0, 0.0, 0.1118], ["Ga", 0.1667, 0.3333, 0.1118], ["Ga", 0.3333, 0.6667, 0.1118], ["Ga", 0.3333, 0.1667, 0.1118], ["Ga", 0.5, 0.5, 0.1118], ["Ga", 0.6667, 0.8333, 0.1118], ["Ga", 0.5, 0.0, 0.1118], ["Ga", 0.6667, 0.3333, 0.1118], ["Ga", 0.8333, 0.6667, 0.1118], ["Ga", 0.8333, 0.1667, 0.1118], ["N", 0.1667, 0.6667, 0.1256], ["N", 0.3333, 1.0, 0.1256], ["N", 0.1667, 0.1667, 0.1256], ["N", 0.3333, 0.5, 0.1256], ["N", 0.5, 0.8333, 0.1256], ["N", 0.5, 0.3333, 0.1256], ["N", 0.6667, 0.6667, 0.1256], ["N", 0.8333, 1.0, 0.1256], ["N", 0.6667, 0.1667, 0.1256], ["N", 0.8333, 0.5, 0.1256], ["N", 0.0, 0.8333, 0.1256], ["N", 1.0, 0.3333, 0.1256], ["Ga", 0.1667, 0.6667, 0.1678], ["Ga", 0.3333, 1.0, 0.1678], ["Ga", 0.1667, 0.1667, 0.1678], ["Ga", 0.3333, 0.5, 0.1678], ["Ga", 0.5, 0.8333, 0.1678], ["Ga", 0.5, 0.3333, 0.1678], ["Ga", 0.6667, 0.6667, 0.1678], ["Ga", 0.8333, 1.0, 0.1678], ["Ga", 0.6667, 0.1667, 0.1678], ["Ga", 0.8333, 0.5, 0.1678], ["Ga", 0.0, 0.8333, 0.1678], ["Ga", 1.0, 0.3333, 0.1678], ["N", 0.0, 0.5, 0.1816], ["N", 0.1667, 0.8333, 0.1816], ["N", 0.0, 0.0, 0.1816], ["N", 0.1667, 0.3333, 0.1816], ["N", 0.3333, 0.6667, 0.1816], ["N", 0.3333, 0.1667, 0.1816], ["N", 0.5, 0.5, 0.1816], ["N", 0.6667, 0.8333, 0.1816], ["N", 0.5, 0.0, 0.1816], ["N", 0.6667, 0.3333, 0.1816], ["N", 0.8333, 0.6667, 0.1816], ["N", 0.8333, 0.1667, 0.1816], ["Ga", 0.0, 0.5, 0.2237], ["Ga", 0.1667, 0.8333, 0.2237], ["Ga", 0.0, 0.0, 0.2237], ["Ga", 0.1667, 0.3333, 0.2237], ["Ga", 0.3333, 0.6667, 0.2237], ["Ga", 0.3333, 0.1667, 0.2237], ["Ga", 0.5, 0.5, 0.2237], ["Ga", 0.6667, 0.8333, 0.2237], ["Ga", 0.5, 0.0, 0.2237], ["Ga", 0.6667, 0.3333, 0.2237], ["Ga", 0.8333, 0.6667, 0.2237], ["Ga", 0.8333, 0.1667, 0.2237], ["N", 0.1667, 0.6667, 0.2375], ["N", 0.3333, 1.0, 0.2375], ["N", 0.1667, 0.1667, 0.2375], ["N", 0.3333, 0.5, 0.2375], ["N", 0.5, 0.8333, 0.2375], ["N", 0.5, 0.3333, 0.2375], ["N", 0.6667, 0.6667, 0.2375], ["N", 0.8333, 1.0, 0.2375], ["N", 0.6667, 0.1667, 0.2375], ["N", 0.8333, 0.5, 0.2375], ["N", 0.0, 0.8333, 0.2375], ["N", 1.0, 0.3333, 0.2375], ["H", 0.3333, 1.0, 0.2594], ["H", 0.1667, 0.1667, 0.2594], ["H", 0.3333, 0.5, 0.2594], ["H", 0.5, 0.8333, 0.2594], ["H", 0.6667, 0.6667, 0.2594], ["H", 0.6667, 0.1667, 0.2594], ["H", 0.8333, 0.5, 0.2594], ["H", 0.0, 0.8333, 0.2594], ["H", 1.0, 0.3333, 0.2594], ["O", 0.214, 0.8582, 0.6435], ["O", 0.3532, 0.7126, 0.7476], ["N", 0.3774, 0.0343, 0.8527], ["O", 0.2272, 0.083, 0.9112], ["O", 0.9798, 0.1519, 0.6874], ["Mg", 0.8575, 0.0161, 0.6551], ["Mg", 0.3393, 0.5338, 0.7512], ["Hf", 0.5079, 0.9896, 0.8218], ["O", 0.521, 0.19, 0.6903], ["O", 0.8264, 0.1671, 0.6414], ["O", 0.1438, 0.5913, 0.8528], ["O", 0.3447, 0.6906, 0.9593], ["Hf", 0.5642, 0.535, 0.8815], ["Mg", 0.3629, 0.5597, 0.9349], ["N", 0.9722, 0.9992, 0.7486], ["O", 0.3781, 0.3678, 0.9006], ["O", 0.8959, 0.3146, 0.9015], ["Hf", 0.7176, 0.2412, 0.7267], ["O", 0.6586, 0.1394, 0.8528], ["O", 0.1775, 0.0063, 0.6915], ["O", 0.819, 0.3227, 0.6883], ["O", 0.5396, 0.3658, 0.856], ["Mg", 0.6727, 0.1814, 0.6616], ["O", 0.6593, 0.8272, 0.9605], ["Mg", 0.9831, 0.315, 0.664], ["O", 0.3437, 0.2114, 0.7465], ["N", 0.71, 0.5598, 0.9083], ["O", 0.4834, 0.1466, 0.9075], ["Mg", 0.6948, 0.7028, 0.7335], ["O", 0.3458, 0.8466, 0.9102], ["Hf", 0.4882, 0.366, 0.7219], ["Mg", 0.0142, 0.4992, 0.8851], ["Hf", 0.81, 0.0137, 0.7798], ["O", 0.5141, 0.6962, 0.6905], ["Hf", 0.0105, 0.5765, 0.8225], ["O", 0.0062, 0.5065, 0.6467], ["O", 0.8525, 0.6951, 0.7541], ["Hf", 0.0092, 0.8714, 0.7773], ["Mg", 0.7522, 0.8692, 0.8397], ["O", 0.3344, 0.6674, 0.6455], ["Mg", 0.1671, 0.1738, 0.6682], ["O", 0.5267, 0.1597, 0.8], ["Hf", 0.5123, 0.8336, 0.6634], ["O", 0.3145, 0.1487, 0.9632], ["Mg", 0.6708, 0.3165, 0.8316], ["O", 0.514, 0.0443, 0.7431], ["Hf", 0.7218, 0.7271, 0.9331], ["O", 0.6571, 0.9432, 0.8091], ["O", 0.6987, 0.3437, 0.9583], ["Mg", 0.8027, 0.4998, 0.7642], ["Hf", 0.5032, 0.8751, 0.7276], ["O", 0.5093, 0.5323, 0.742], ["Mg", 0.6813, 0.6771, 0.6674], ["O", 0.9627, 0.1986, 0.7987], ["Hf", 0.1904, 0.9622, 0.8338], ["Mg", 0.1611, 0.1799, 0.7602], ["O", 0.6824, 0.3514, 0.6427], ["Hf", 0.3453, 0.0203, 0.6712], ["O", 0.8188, 0.6681, 0.9615], ["O", 0.3468, 0.1695, 0.6436], ["O", 0.8961, 0.0471, 0.8613], ["O", 0.6639, 0.9931, 0.6937], ["Hf", 0.9911, 0.3536, 0.7696], ["Mg", 0.3035, 0.6897, 0.879], ["O", 0.024, 0.0284, 0.6416], ["O", 0.8348, 0.4226, 0.8018], ["Mg", 0.3571, 0.4993, 0.6647], ["Hf", 0.275, 0.267, 0.9365], ["N", 0.1857, 0.1318, 0.8544], ["Hf", 0.0321, 0.844, 0.7136], ["O", 0.1882, 0.5296, 0.9116], ["O", 0.6601, 0.0242, 0.9091], ["O", 0.6675, 0.5029, 0.6919], ["O", 0.8915, 0.9224, 0.807], ["O", 0.6722, 0.8673, 0.7459], ["Hf", 0.0127, 0.3323, 0.9358], ["O", 0.1758, 0.8352, 0.9597], ["O", 0.5169, 0.5174, 0.6429], ["Mg", 0.6738, 0.1726, 0.94], ["O", 0.374, 0.8591, 0.691], ["Hf", 0.3761, 0.199, 0.8754], ["O", 0.1715, 0.3497, 0.6468], ["O", 0.0479, 0.7641, 0.8108], ["O", 0.4437, 0.4586, 0.9572], ["O", 0.5287, 0.6706, 0.9093], ["Mg", 0.8046, 0.1423, 0.8794], ["Hf", 0.3345, 0.999, 0.9392], ["Mg", 0.8349, 0.5187, 0.94], ["O", 0.6827, 0.8422, 0.6428], ["O", 0.3595, 0.3452, 0.6886], ["O", 0.8525, 0.1907, 0.9593], ["O", 0.5106, 0.0111, 0.6435], ["Hf", 0.8542, 0.0236, 0.7173], ["O", 0.0121, 0.6756, 0.6917], ["Hf", 0.0411, 0.0343, 0.8886], ["O", 0.8726, 0.5242, 0.8564], ["Mg", 0.1639, 0.6705, 0.9379], ["Mg", 0.5114, 0.3472, 0.6605], ["N", 0.4998, 0.0158, 0.9599], ["Mg", 0.2167, 0.7404, 0.7696], ["Mg", 0.0355, 0.1178, 0.8267], ["O", 0.994, 0.6343, 0.91], ["O", 0.7128, 0.6919, 0.8575], ["O", 0.8267, 0.6525, 0.6444], ["Hf", 0.8381, 0.514, 0.6712], ["O", 0.0079, 0.4975, 0.9588], ["N", 0.8262, 0.156, 0.7471], ["Mg", 0.1669, 0.6879, 0.664], ["O", 0.3333, 0.8929, 0.7973], ["O", 0.076, 0.199, 0.916], ["Hf", 0.8837, 0.6807, 0.8816], ["O", 0.1734, 0.3433, 0.9615], ["Mg", 0.5188, 0.8598, 0.9405], ["Hf", 0.5024, 0.9992, 0.8842], ["O", 0.1091, 0.5516, 0.7869], ["O", 0.4649, 0.8408, 0.856], ["O", 0.8318, 0.8309, 0.7002], ["N", 0.1582, 0.8711, 0.7486], ["O", 0.1641, 0.3606, 0.7547], ["O", 0.8963, 0.4193, 0.7422], ["N", 0.1889, 0.0569, 0.7946], ["Hf", 0.3594, 0.0655, 0.7711], ["O", 0.6371, 0.3485, 0.7447], ["O", 0.8831, 0.8547, 0.9089], ["O", 0.0398, 0.8627, 0.8653]]}, "structure_after_r2scan": {"lattice_angstrom": [[9.567, 5.524, 0.0], [-9.567, 5.524, 0.0], [0.0, 0.0, 46.441]], "sites_fractional": [["Ga", 0.0006, 0.4994, 0.6056], ["Ga", 0.171, 0.8371, 0.6048], ["Ga", 0.0081, 0.0029, 0.6036], ["Ga", 0.1674, 0.3334, 0.6066], ["Ga", 0.3305, 0.6633, 0.604], ["Ga", 0.3346, 0.1667, 0.6037], ["Ga", 0.5036, 0.5034, 0.6038], ["Ga", 0.6713, 0.833, 0.602], ["Ga", 0.5004, 0.0024, 0.6029], ["Ga", 0.6704, 0.3372, 0.603], ["Ga", 0.836, 0.6665, 0.6051], ["Ga", 0.8331, 0.1668, 0.6022], ["N", 0.1663, 0.6664, 0.5911], ["N", 0.3351, 0.0016, 0.5895], ["N", 0.1722, 0.1726, 0.5901], ["N", 0.3335, 0.4994, 0.5909], ["N", 0.5002, 0.8324, 0.5911], ["N", 0.5018, 0.335, 0.5903], ["N", 0.6709, 0.6673, 0.5897], ["N", 0.8366, 0.0006, 0.5896], ["N", 0.6665, 0.1679, 0.5895], ["N", 0.8381, 0.502, 0.5902], ["N", 0.0027, 0.8324, 0.5908], ["N", 0.0029, 0.3351, 0.591], ["Ga", 0.166, 0.6665, 0.5488], ["Ga", 0.3331, 0.0002, 0.548], ["Ga", 0.1676, 0.1683, 0.5484], ["Ga", 0.3328, 0.4991, 0.5487], ["Ga", 0.4996, 0.833, 0.5483], ["Ga", 0.4999, 0.3333, 0.5484], ["Ga", 0.6675, 0.6663, 0.548], ["Ga", 0.8343, 0.0002, 0.5479], ["Ga", 0.6665, 0.167, 0.5478], ["Ga", 0.8346, 0.5007, 0.5484], ["Ga", 0.0002, 0.8328, 0.5487], ["Ga", 0.0014, 0.3344, 0.5488], ["N", 0.0, 0.5, 0.5345], ["N", 0.1667, 0.8333, 0.5345], ["N", 0.0, 0.0, 0.5345], ["N", 0.1667, 0.3333, 0.5345], ["N", 0.3333, 0.6667, 0.5345], ["N", 0.3333, 0.1667, 0.5345], ["N", 0.5, 0.5, 0.5345], ["N", 0.6667, 0.8333, 0.5345], ["N", 0.5, 0.0, 0.5345], ["N", 0.6667, 0.3333, 0.5345], ["N", 0.8333, 0.6667, 0.5345], ["N", 0.8333, 0.1667, 0.5345], ["Ga", 0.0, 0.5, 0.4923], ["Ga", 0.1667, 0.8333, 0.4923], ["Ga", 0.0, 0.0, 0.4923], ["Ga", 0.1667, 0.3333, 0.4923], ["Ga", 0.3333, 0.6667, 0.4923], ["Ga", 0.3333, 0.1667, 0.4923], ["Ga", 0.5, 0.5, 0.4923], ["Ga", 0.6667, 0.8333, 0.4923], ["Ga", 0.5, 0.0, 0.4923], ["Ga", 0.6667, 0.3333, 0.4923], ["Ga", 0.8333, 0.6667, 0.4923], ["Ga", 0.8333, 0.1667, 0.4923], ["N", 0.1667, 0.6667, 0.4785], ["N", 0.3333, 1.0, 0.4785], ["N", 0.1667, 0.1667, 0.4785], ["N", 0.3333, 0.5, 0.4785], ["N", 0.5, 0.8333, 0.4785], ["N", 0.5, 0.3333, 0.4785], ["N", 0.6667, 0.6667, 0.4785], ["N", 0.8333, 1.0, 0.4785], ["N", 0.6667, 0.1667, 0.4785], ["N", 0.8333, 0.5, 0.4785], ["N", 0.0, 0.8333, 0.4785], ["N", 1.0, 0.3333, 0.4785], ["Ga", 0.1667, 0.6667, 0.4364], ["Ga", 0.3333, 1.0, 0.4364], ["Ga", 0.1667, 0.1667, 0.4364], ["Ga", 0.3333, 0.5, 0.4364], ["Ga", 0.5, 0.8333, 0.4364], ["Ga", 0.5, 0.3333, 0.4364], ["Ga", 0.6667, 0.6667, 0.4364], ["Ga", 0.8333, 1.0, 0.4364], ["Ga", 0.6667, 0.1667, 0.4364], ["Ga", 0.8333, 0.5, 0.4364], ["Ga", 0.0, 0.8333, 0.4364], ["Ga", 1.0, 0.3333, 0.4364], ["N", 0.0, 0.5, 0.4226], ["N", 0.1667, 0.8333, 0.4226], ["N", 0.0, 0.0, 0.4226], ["N", 0.1667, 0.3333, 0.4226], ["N", 0.3333, 0.6667, 0.4226], ["N", 0.3333, 0.1667, 0.4226], ["N", 0.5, 0.5, 0.4226], ["N", 0.6667, 0.8333, 0.4226], ["N", 0.5, 0.0, 0.4226], ["N", 0.6667, 0.3333, 0.4226], ["N", 0.8333, 0.6667, 0.4226], ["N", 0.8333, 0.1667, 0.4226], ["Ga", 0.0, 0.5, 0.3805], ["Ga", 0.1667, 0.8333, 0.3805], ["Ga", 0.0, 0.0, 0.3805], ["Ga", 0.1667, 0.3333, 0.3805], ["Ga", 0.3333, 0.6667, 0.3805], ["Ga", 0.3333, 0.1667, 0.3805], ["Ga", 0.5, 0.5, 0.3805], ["Ga", 0.6667, 0.8333, 0.3805], ["Ga", 0.5, 0.0, 0.3805], ["Ga", 0.6667, 0.3333, 0.3805], ["Ga", 0.8333, 0.6667, 0.3805], ["Ga", 0.8333, 0.1667, 0.3805], ["N", 0.1667, 0.6667, 0.3667], ["N", 0.3333, 1.0, 0.3667], ["N", 0.1667, 0.1667, 0.3667], ["N", 0.3333, 0.5, 0.3667], ["N", 0.5, 0.8333, 0.3667], ["N", 0.5, 0.3333, 0.3667], ["N", 0.6667, 0.6667, 0.3667], ["N", 0.8333, 1.0, 0.3667], ["N", 0.6667, 0.1667, 0.3667], ["N", 0.8333, 0.5, 0.3667], ["N", 0.0, 0.8333, 0.3667], ["N", 1.0, 0.3333, 0.3667], ["H", 0.3333, 1.0, 0.3447], ["H", 0.1667, 0.1667, 0.3447], ["H", 0.3333, 0.5, 0.3447], ["H", 0.5, 0.8333, 0.3447], ["H", 0.6667, 0.6667, 0.3447], ["H", 0.6667, 0.1667, 0.3447], ["H", 0.8333, 0.5, 0.3447], ["H", 0.0, 0.8333, 0.3447], ["H", 1.0, 0.3333, 0.3447], ["Ga", 0.9981, 0.4981, 0.9993], ["Ga", 0.1658, 0.8307, 0.9996], ["Ga", 0.9988, 0.9996, 0.0074], ["Ga", 0.1661, 0.3372, 0.0019], ["Ga", 0.3337, 0.6701, 0.9989], ["Ga", 0.3343, 0.1634, 0.0025], ["Ga", 0.4884, 0.49, 0.9964], ["Ga", 0.66, 0.8282, 0.0001], ["Ga", 0.4988, 0.0013, 0.9992], ["Ga", 0.6682, 0.3318, 0.9971], ["Ga", 0.8259, 0.6629, 0.0007], ["Ga", 0.8312, 0.168, 0.9991], ["N", 0.1645, 0.6647, 0.0135], ["N", 0.3291, 0.996, 0.015], ["N", 0.1663, 0.1682, 0.0145], ["N", 0.3325, 0.5023, 0.0138], ["N", 0.4988, 0.8344, 0.0142], ["N", 0.5011, 0.3327, 0.0128], ["N", 0.6567, 0.6593, 0.0132], ["N", 0.8301, 0.9985, 0.0132], ["N", 0.667, 0.1672, 0.0139], ["N", 0.833, 0.4998, 0.0135], ["N", 0.9975, 0.8312, 0.0136], ["N", 0.9976, 0.3321, 0.0142], ["Ga", 0.1667, 0.6659, 0.0554], ["Ga", 0.3334, 0.9989, 0.0562], ["Ga", 0.1684, 0.1687, 0.057], ["Ga", 0.3348, 0.5018, 0.0555], ["Ga", 0.4991, 0.8336, 0.0556], ["Ga", 0.5021, 0.335, 0.055], ["Ga", 0.6641, 0.6648, 0.0552], ["Ga", 0.8305, 0.0001, 0.0563], ["Ga", 0.6662, 0.1671, 0.0553], ["Ga", 0.833, 0.4989, 0.0553], ["Ga", 0.0001, 0.8309, 0.0565], ["Ga", 0.9992, 0.3336, 0.0559], ["N", 0.0, 0.5, 0.0697], ["N", 0.1667, 0.8333, 0.0697], ["N", 0.0, 0.0, 0.0697], ["N", 0.1667, 0.3333, 0.0697], ["N", 0.3333, 0.6667, 0.0697], ["N", 0.3333, 0.1667, 0.0697], ["N", 0.5, 0.5, 0.0697], ["N", 0.6667, 0.8333, 0.0697], ["N", 0.5, 0.0, 0.0697], ["N", 0.6667, 0.3333, 0.0697], ["N", 0.8333, 0.6667, 0.0697], ["N", 0.8333, 0.1667, 0.0697], ["Ga", 0.0, 0.5, 0.1118], ["Ga", 0.1667, 0.8333, 0.1118], ["Ga", 0.0, 0.0, 0.1118], ["Ga", 0.1667, 0.3333, 0.1118], ["Ga", 0.3333, 0.6667, 0.1118], ["Ga", 0.3333, 0.1667, 0.1118], ["Ga", 0.5, 0.5, 0.1118], ["Ga", 0.6667, 0.8333, 0.1118], ["Ga", 0.5, 0.0, 0.1118], ["Ga", 0.6667, 0.3333, 0.1118], ["Ga", 0.8333, 0.6667, 0.1118], ["Ga", 0.8333, 0.1667, 0.1118], ["N", 0.1667, 0.6667, 0.1256], ["N", 0.3333, 1.0, 0.1256], ["N", 0.1667, 0.1667, 0.1256], ["N", 0.3333, 0.5, 0.1256], ["N", 0.5, 0.8333, 0.1256], ["N", 0.5, 0.3333, 0.1256], ["N", 0.6667, 0.6667, 0.1256], ["N", 0.8333, 1.0, 0.1256], ["N", 0.6667, 0.1667, 0.1256], ["N", 0.8333, 0.5, 0.1256], ["N", 0.0, 0.8333, 0.1256], ["N", 1.0, 0.3333, 0.1256], ["Ga", 0.1667, 0.6667, 0.1678], ["Ga", 0.3333, 1.0, 0.1678], ["Ga", 0.1667, 0.1667, 0.1678], ["Ga", 0.3333, 0.5, 0.1678], ["Ga", 0.5, 0.8333, 0.1678], ["Ga", 0.5, 0.3333, 0.1678], ["Ga", 0.6667, 0.6667, 0.1678], ["Ga", 0.8333, 1.0, 0.1678], ["Ga", 0.6667, 0.1667, 0.1678], ["Ga", 0.8333, 0.5, 0.1678], ["Ga", 0.0, 0.8333, 0.1678], ["Ga", 1.0, 0.3333, 0.1678], ["N", 0.0, 0.5, 0.1816], ["N", 0.1667, 0.8333, 0.1816], ["N", 0.0, 0.0, 0.1816], ["N", 0.1667, 0.3333, 0.1816], ["N", 0.3333, 0.6667, 0.1816], ["N", 0.3333, 0.1667, 0.1816], ["N", 0.5, 0.5, 0.1816], ["N", 0.6667, 0.8333, 0.1816], ["N", 0.5, 0.0, 0.1816], ["N", 0.6667, 0.3333, 0.1816], ["N", 0.8333, 0.6667, 0.1816], ["N", 0.8333, 0.1667, 0.1816], ["Ga", 0.0, 0.5, 0.2237], ["Ga", 0.1667, 0.8333, 0.2237], ["Ga", 0.0, 0.0, 0.2237], ["Ga", 0.1667, 0.3333, 0.2237], ["Ga", 0.3333, 0.6667, 0.2237], ["Ga", 0.3333, 0.1667, 0.2237], ["Ga", 0.5, 0.5, 0.2237], ["Ga", 0.6667, 0.8333, 0.2237], ["Ga", 0.5, 0.0, 0.2237], ["Ga", 0.6667, 0.3333, 0.2237], ["Ga", 0.8333, 0.6667, 0.2237], ["Ga", 0.8333, 0.1667, 0.2237], ["N", 0.1667, 0.6667, 0.2375], ["N", 0.3333, 1.0, 0.2375], ["N", 0.1667, 0.1667, 0.2375], ["N", 0.3333, 0.5, 0.2375], ["N", 0.5, 0.8333, 0.2375], ["N", 0.5, 0.3333, 0.2375], ["N", 0.6667, 0.6667, 0.2375], ["N", 0.8333, 1.0, 0.2375], ["N", 0.6667, 0.1667, 0.2375], ["N", 0.8333, 0.5, 0.2375], ["N", 0.0, 0.8333, 0.2375], ["N", 1.0, 0.3333, 0.2375], ["H", 0.3333, 1.0, 0.2594], ["H", 0.1667, 0.1667, 0.2594], ["H", 0.3333, 0.5, 0.2594], ["H", 0.5, 0.8333, 0.2594], ["H", 0.6667, 0.6667, 0.2594], ["H", 0.6667, 0.1667, 0.2594], ["H", 0.8333, 0.5, 0.2594], ["H", 0.0, 0.8333, 0.2594], ["H", 1.0, 0.3333, 0.2594], ["O", 0.2074, 0.8502, 0.6435], ["O", 0.3393, 0.6886, 0.7459], ["N", 0.3634, 0.0189, 0.8525], ["O", 0.2166, 0.0736, 0.9116], ["O", 0.9723, 0.1402, 0.688], ["Mg", 0.8516, 0.0076, 0.6554], ["Mg", 0.3314, 0.5126, 0.7489], ["Hf", 0.4929, 0.9656, 0.8211], ["O", 0.5126, 0.1811, 0.6905], ["O", 0.8211, 0.1591, 0.6416], ["O", 0.1311, 0.5684, 0.8527], ["O", 0.3391, 0.6837, 0.9595], ["Hf", 0.5556, 0.5222, 0.8816], ["Mg", 0.3548, 0.5512, 0.9351], ["N", 0.9622, 0.9791, 0.7485], ["O", 0.3699, 0.3569, 0.9006], ["O", 0.8813, 0.3024, 0.9025], ["Hf", 0.709, 0.2233, 0.7266], ["O", 0.6446, 0.1198, 0.8525], ["O", 0.1693, 0.9932, 0.6921], ["O", 0.8119, 0.3126, 0.6883], ["O", 0.5285, 0.3518, 0.8558], ["Mg", 0.6661, 0.1727, 0.6616], ["O", 0.6506, 0.8183, 0.9606], ["Mg", 0.9765, 0.3054, 0.6647], ["O", 0.3337, 0.1878, 0.7453], ["N", 0.7003, 0.5482, 0.9087], ["O", 0.4712, 0.1324, 0.9068], ["Mg", 0.6851, 0.6836, 0.7334], ["O", 0.3328, 0.8334, 0.9105], ["Hf", 0.4794, 0.3444, 0.7218], ["Mg", 0.0005, 0.4868, 0.8852], ["Hf", 0.7988, 0.9946, 0.7799], ["O", 0.5024, 0.6861, 0.6908], ["Hf", 0.9959, 0.5575, 0.8226], ["O", 0.0006, 0.4992, 0.6467], ["O", 0.8435, 0.678, 0.754], ["Hf", 0.9978, 0.8514, 0.7781], ["Mg", 0.7416, 0.8561, 0.8401], ["O", 0.3294, 0.6606, 0.645], ["Mg", 0.1615, 0.1657, 0.6686], ["O", 0.5128, 0.1368, 0.7998], ["Hf", 0.5057, 0.8259, 0.6633], ["O", 0.3049, 0.1396, 0.9633], ["Mg", 0.6456, 0.2897, 0.8295], ["O", 0.505, 0.0242, 0.7426], ["Hf", 0.7108, 0.7157, 0.9331], ["O", 0.6455, 0.9225, 0.8091], ["O", 0.694, 0.3372, 0.9585], ["Mg", 0.7918, 0.4813, 0.7646], ["Hf", 0.4926, 0.8537, 0.7273], ["O", 0.5021, 0.5118, 0.742], ["Mg", 0.6754, 0.6676, 0.6677], ["O", 0.947, 0.1826, 0.7991], ["Hf", 0.1758, 0.9499, 0.8346], ["Mg", 0.1537, 0.1584, 0.7595], ["O", 0.6755, 0.3417, 0.6427], ["Hf", 0.3369, 0.0104, 0.6715], ["O", 0.8101, 0.6601, 0.9617], ["O", 0.3412, 0.1611, 0.6437], ["O", 0.884, 0.0349, 0.8621], ["O", 0.6549, 0.9812, 0.6936], ["Hf", 0.9843, 0.3326, 0.7687], ["Mg", 0.2902, 0.671, 0.8787], ["O", 0.0188, 0.022, 0.6417], ["O", 0.8141, 0.4108, 0.8032], ["Mg", 0.3513, 0.4913, 0.6655], ["Hf", 0.2659, 0.2577, 0.9363], ["N", 0.1737, 0.1203, 0.8547], ["Hf", 0.0225, 0.8313, 0.7144], ["O", 0.1776, 0.5166, 0.9122], ["O", 0.6468, 0.0124, 0.9092], ["O", 0.6599, 0.4912, 0.6917], ["O", 0.8834, 0.9085, 0.8077], ["O", 0.6613, 0.8488, 0.7459], ["Hf", 0.0049, 0.3242, 0.9358], ["O", 0.169, 0.8278, 0.96], ["O", 0.5103, 0.5096, 0.6432], ["Mg", 0.6668, 0.1662, 0.9392], ["O", 0.3632, 0.847, 0.6904], ["Hf", 0.3657, 0.1873, 0.8752], ["O", 0.1658, 0.3422, 0.6471], ["O", 0.0365, 0.7475, 0.8122], ["O", 0.435, 0.4503, 0.9577], ["O", 0.5201, 0.6578, 0.9093], ["Mg", 0.7913, 0.1302, 0.8796], ["Hf", 0.3253, 0.9902, 0.9387], ["Mg", 0.8276, 0.5118, 0.9399], ["O", 0.6765, 0.8341, 0.6428], ["O", 0.3512, 0.3336, 0.6886], ["O", 0.8451, 0.1833, 0.9596], ["O", 0.5053, 0.003, 0.6435], ["Hf", 0.8456, 0.0071, 0.7174], ["O", 0.0036, 0.6643, 0.6921], ["Hf", 0.0294, 0.0232, 0.8892], ["O", 0.8685, 0.5172, 0.8578], ["Mg", 0.157, 0.6639, 0.9375], ["Mg", 0.5053, 0.3391, 0.6606], ["N", 0.4923, 0.0107, 0.9597], ["Mg", 0.2037, 0.7149, 0.7684], ["Mg", 0.021, 0.1062, 0.8275], ["O", 0.9865, 0.6249, 0.9106], ["O", 0.7045, 0.68, 0.8579], ["O", 0.8199, 0.6424, 0.6444], ["Hf", 0.8313, 0.5041, 0.6715], ["O", 0.0037, 0.4911, 0.9593], ["N", 0.8174, 0.1376, 0.7471], ["Mg", 0.1614, 0.6814, 0.6647], ["O", 0.3274, 0.8673, 0.7953], ["O", 0.0668, 0.1901, 0.9164], ["Hf", 0.8753, 0.6703, 0.8819], ["O", 0.1641, 0.3328, 0.9619], ["Mg", 0.5127, 0.8543, 0.9403], ["Hf", 0.4886, 0.9835, 0.8834], ["O", 0.0921, 0.529, 0.787], ["O", 0.4493, 0.8221, 0.856], ["O", 0.8195, 0.8139, 0.6999], ["N", 0.1475, 0.8509, 0.7491], ["O", 0.1566, 0.3397, 0.7539], ["O", 0.8857, 0.3997, 0.7428], ["N", 0.1801, 0.0385, 0.7942], ["Hf", 0.3458, 0.0405, 0.7705], ["O", 0.6278, 0.3295, 0.7449], ["O", 0.873, 0.8458, 0.91], ["O", 0.0309, 0.8537, 0.867]]}, "definitions": "The barrier for holes is the channel's valence edge less the insulator's, and that for electrons is the insulator's conduction edge less the channel's. By our own rule, the glass's valence edge passes over one filled level for every 20 anions, which in oxides usually puts it 0.2 to 0.7 eV under the highest, and with nitrogen can put it further. Its conduction edge passes over up to as many empty levels that are spread over fewer than ten atoms.", "run_times": ["r²SCAN and HSE06 on the channel's crystal (4 atoms): 11 s on 16 vCPUs (Intel Xeon).", "melt, quench and vibrations of the glass with PET-MAD, 6 runs (112 atoms): 1,973 to 2,738 s each on 4 vCPUs (AMD EPYC).", "r²SCAN relaxation of the glass in the DFT code, 6 runs (112 atoms): 167 to 360 s each on 16 vCPUs (AMD EPYC, Intel Xeon).", "levels of the glass in the DFT code, once with HSE06 and twice with dielectric-dependent PBE0, 6 runs (112 atoms): 385 to 897 s each on 16 vCPUs (AMD EPYC, Intel Xeon).", "melt and quench of the insulator on the channel with PET-MAD, 10 runs (293 atoms): 694 to 1,931 s each on 16 vCPUs (AMD EPYC, Intel Xeon).", "r²SCAN relaxation of the stack in the DFT code, 10 runs (383 atoms): 465 to 1,426 s each on 16 vCPUs (Intel Xeon)."]}